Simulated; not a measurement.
{"formula": "ScPtAg2", "space_group": "I4/mmm", "property": "optical response and colour of a metal", "method": {"name": "r²SCAN", "program": "dft", "known_error": "In our tests on 21 metals, its reflectance near 633 nm missed the measured one by 4 percentage points in the median, but by 19 to 28 in copper, TiN and AuAl₂, and in an earlier test by 38 in VN."}, "notes": ["The spectrum is that of independent particles, without local fields or spin–orbit coupling. The free electrons' damping isn't calculated, but taken as 0.1 eV. The transitions between bands are smeared by 0.1 eV, and their lifetimes, which would smooth peaks and dips, are left out.", "A reflectance is a flat surface's at normal incidence, and the colour is that of its mirror reflection in daylight. They and ε are means over polarisations. The film is free-standing and has that mean ε, and the sunlight is AM1.5G. The sphere is far smaller than the wavelength, and a value for a range is a mean over photon energy.", "r²SCAN puts the filled d bands of Ag too high, so any transitions from them begin too low, in a true metal by some tenths of an eV.", "The lowest plasmon is taken as the first energy at which ε₁ rises through zero with an ε₂ under 2, or under 5 if that zero is sharp. The strongest peak of energy loss can lie far higher. Over 8 eV ε₁ often grazes zero, so the plasmon can be many eV wide, and another zero could have counted. Its energy hasn't been tested against measurement."], "values": {"unscreened_plasma_energy_of_free_electrons_eV": 4.69, "least_unscreened_plasma_energy_over_polarisations_eV": 4.09, "polarisation_of_plasmon_and_onset": "across c", "lowest_plasmon_eV": 9.97, "interband_onset_eV": null, "reflectance_percent": {"450 nm": 51, "550 nm": 49, "633 nm": 50, "650 nm": 50}, "permittivity_at_633_nm": {"ε1": 9.6, "ε2": 21}, "interband_ε2": {"0.5 eV": 8.5, "0.75 eV": 9.0, "1 eV": 12, "1.25 eV": 14, "1.5 eV": 14, "2 eV": 21, "3 eV": 17, "5 eV": 5.9}, "colour_CIELAB": {"L*": 76, "a*": 2, "b*": 0, "C*": 2}, "sunlight_absorbed_by_an_opaque_piece_percent": 49, "daylight_through_a_10_nm_film_percent": 22, "width_of_hyperbolic_range_eV": 0.0, "absorption_of_a_small_sphere_in_water_um2_per_um3": {"400 to 700 nm": 12, "700 to 1350 nm": 6.0}, "mean_interband_ε2_from_800_to_2500_nm": 11}, "structure": {"cell": {"a": 3.907, "c": 8.958}, "sites": [["Sc", "2a", 0, 0, 0], ["Pt", "2b", 0, 0, 0.5], ["Ag", "4d", 0, 0.5, 0.25]], "relaxed_in": "r²SCAN", "starting_structure": "a calculated one from the Alexandria database"}, "ground_state": {"method": "r²SCAN", "program": "dft", "energy_above_hull_meV_per_atom": 85, "magnetic_order": "none"}, "notes_on_the_results": {"notes": ["The free electrons' plasma energy is 4.69 eV (5.0 across c and 4.1 along c). The plasmon is given for light polarised across c, where the crystal conducts best. That polarisation's ε₁ first rises through zero at 1.00 eV, but with an ε₂ of 14 that is too damped to count as a plasmon. The lowest zero that is sharp, or has little loss, is the plasmon at 9.97 eV.", "Up to 8 eV, the mean ε₂ of the transitions between bands has a local peak of 21 at 2.0 eV. For light polarised across c, the ε₂ of the transitions between bands is already over 1 at 0.3 eV, the lowest energy that is looked at, so no onset is given. A clear window, in which it stays under 1 just above the plasmon, is looked for only where the plasmon lies under 5 eV.", "At 633 nm, depending on the polarisation, it reflects 52% across c and 48% along c, a contrast of 3 points by the unrounded values.", "Between 0.5 and 5 eV, a small sphere of it in water absorbs with its most prominent peak at 0.95 eV, where its cross-section for each volume is 7.0 μm² per μm³ and ε is −2.7 + 13i for the polarisation that absorbs most. By 5 eV that cross-section has risen further, to 91. The sphere's plasmon needs ε₁ near −3.5 and a small ε₂.", "From 3.79 eV to 4.00 eV, ε₁ is negative for one polarisation and positive for another, and that is the widest of several such stretches. But to count as hyperbolic it has to be larger in size than ε₂ in both, and no such range is 0.05 eV wide. Within that stretch it comes nearest at 3.92 eV, where ε is 1.2 + 14i across c and −4.9 + 8.4i along c."]}, "run_times": {"this_property": ["r²SCAN single point with independent-particle optics (4 atoms, 864 k-points, 66 bands, k·p interpolation between the k-points): 51 s on 4 vCPUs (AMD EPYC)."]}}